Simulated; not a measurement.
{"formula": "LaYSn", "space_group": "I4/mmm", "property": "a calculation that gave no result", "of": {"calculation": "magnetocrystalline anisotropy", "settings": {"functional": "r2SCAN", "self-consistent": false}}, "method": {"name": "magnetocrystalline anisotropy, for the crystal as relaxed in r²SCAN", "program": "dft"}, "notes": ["The remaining notes are on the crystal's structure and ground state.", "r²SCAN can give a metal moments that are too large, or that the real one lacks, and can choose the wrong order."], "structure": {"cell": {"a": 4.732, "c": 17.424}, "sites": [["La", "4e", 0, 0, 0.1782], ["Y", "4c", 0, 0.5, 0], ["Sn", "4e", 0, 0, 0.3722]], "relaxed_in": "r²SCAN", "starting_structure": "a calculated one from the Alexandria database"}, "ground_state": {"method": "r²SCAN", "program": "dft", "energy_above_hull_meV_per_atom": 0, "magnetic_order": "ferromagnetic"}, "notes_on_the_results": {"notes": ["The anisotropy is not settled, since the spins' response to spin–orbit coupling could not be solved."]}, "run_times": {"this_calculation": ["r²SCAN single point with force-theorem magnetic anisotropy, stopped by an error (6 atoms, 243 k-points, spin-polarised): 21 s on 16 vCPUs (AMD EPYC)."]}}